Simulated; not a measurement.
{"material": "amorphous SiO₂/largely crystalline HfO₂ with an oxide layer of 50% Be and 50% Y", "family": "dipole layers between amorphous silica and largely crystalline hafnia", "design": {"dopant": "Be", "codopant": "Y", "share": 50}, "added_cations_1e14_per_cm2": {"Be": 3.63, "Y": 3.63}, "method": "Learned potentials made this structure. NEP89 quenched the two films, and PET-MAD relaxed them, and then, with every mass set to 25 u, melted the middle of the stack at 5000 K, held it at 3200 K for 4.5 ps, cooled it to 1400 K in 9 ps and then to 100 K, and relaxed it. r²SCAN at 500 eV (PAW, Γ point, dipole correction) then relaxed it for up to 12 steps, towards 0.12 eV/Å. Atoms tagged 0 stayed where the potentials put them, and those tagged 2 moved as one body. The undoped stacks' and crystalline oxides' values were calculated beforehand in the DFT code, with the same PAW files. A threshold shift is the vacuum step of a blank, which is the same stack with a layer of HfO₂, less this stack's.", "check_against_measurements": "This method missed its check: for six elements, differences between mean shifts were 0.32 V off, where 0.25 was allowed and predicting no change gives 0.44. That supports a large change's direction, and not its size. The other quantities are unchecked. No measured shift was compared for Be. Measured with Y alone, in other stacks: −0.14 V for 0.1 nm of its oxide, and −0.22 V for 0.7 nm (Zheng et al., IEEE Transactions on Electron Devices, 2022).", "limits": "There is no silicon channel, gate metal or fixed charge, and the layer was put at the interface by hand. The potentials have no explicit long-range electrostatics. PET-MAD's energies favour large dipoles more than r²SCAN's do, so it probably exaggerates differences between layers. The slab's free faces can set its gap. The melt's height is fixed by an assumed volume for each oxide, which the added thickness mostly repeats.", "note": "This is one small glass. Its step scatters from glass to glass by 0.6 to 1.2 V, depending on the layer, so only the mean of many is a prediction. A state's shares are as the DFT code divides it among the atoms, and another division would give other shares.", "zero_of_the_shifts": "The blank only adds HfO₂ to HfO₂, which should shift nothing, yet its vacuum step lies 0.26 ± 0.05 V from that of the stack with no layer, for an unknown cause. So the zero of these shifts is unsure by about that much, and those from the blank were mostly more negative than the measured ones. This layer's mean shift is negative from the blank and positive from the stack with no layer, so the calculation doesn't show which way it moves a threshold.", "threshold_shift_of_all_cells_V": {"mean": -0.148, "standard_error": 0.07, "cells": 128, "mean_from_the_stack_with_no_layer": 0.117}, "r2SCAN": {"vacuum_step_hafnia_less_silica_eV": -0.706, "slab_gap_eV": 4.535, "highest_filled_state_shares": {"O": 0.94, "Si": 0.0, "Hf": 0.05, "Y": 0.0, "Be": 0.01}, "lowest_empty_state_shares": {"O": 0.4, "Si": 0.0, "Hf": 0.6, "Y": 0.0, "Be": 0.0}, "threshold_shift_V": -0.068, "largest_force_left_eV_per_angstrom": 0.083, "dopants": {"Be": {"effective_coordination_number": 3.29, "oxygen_bond_angstrom": 1.594, "share_of_its_oxygens_on_Si": 0.22, "share_of_its_oxygens_on_Hf": 0.78}, "Y": {"effective_coordination_number": 5.09, "oxygen_bond_angstrom": 2.245, "share_of_its_oxygens_on_Si": 0.48, "share_of_its_oxygens_on_Hf": 0.62}}, "Si_O_Si_bridges": 41, "oxygens_on_one_Si": 14, "O_O_bonds": 0}, "structure_from_the_learned_potentials": {"cell_angstrom": [10.5, 10.5, 28.0], "elements": "O O O O O O Si O O O O Si O Si O O O O O O Si Si O O O Si O O Si Si O O Si O O O Si Si O O O Si O Si O Si O O O O O Si Si Si O O Si Si O Si O Si O Si O O O Si O O O Si O O O Hf O O O Hf Hf Hf O O O Hf Hf O O O O O O O O O O O Hf O O Hf O Hf O Hf O O Hf Hf O O Hf O O Hf Hf Hf O O O O O Hf Hf Hf O O O O O O Hf O O O Hf Hf O O Hf Hf O O O O Y O O O O Y Y Be O O Be Be Y Be O O", "tags": "100011010110110101000100011010111101001101001011100110001101101100100010121122221211212212122221111112212112212121122112222121111212211211122212111111111111111111", "positions_angstrom": [[9.262, 8.128, 11.989], [0.661, 9.747, 8.068], [6.392, 0.08, 5.803], [7.056, 6.276, 7.693], [10.218, 2.542, 11.661], [6.706, 4.506, 9.84], [3.548, 4.322, 8.315], [1.812, 2.651, 16.861], [1.014, 5.761, 5.445], [1.995, 9.085, 10.375], [8.16, 6.502, 14.621], [2.032, 4.522, 5.744], [3.228, 7.127, 11.538], [5.973, 9.567, 9.703], [0.21, 8.219, 5.95], [8.861, 2.065, 9.367], [8.786, 9.761, 6.793], [3.516, 5.394, 9.504], [6.623, 9.384, 8.217], [3.448, 2.837, 8.962], [7.683, 5.137, 8.624], [3.463, 8.596, 10.911], [4.848, 4.446, 7.345], [6.923, 8.059, 5.868], [3.56, 4.6, 5.092], [9.981, 6.854, 9.313], [4.914, 5.285, 11.697], [0.083, 6.417, 7.856], [1.568, 10.226, 9.305], [8.781, 2.547, 7.817], [7.108, 8.959, 10.718], [2.339, 4.553, 11.761], [3.892, 10.316, 18.05], [3.967, 9.672, 12.076], [0.452, 0.403, 5.69], [9.889, 5.655, 12.636], [10.4, 6.648, 6.246], [6.131, 1.59, 6.37], [0.514, 6.729, 10.563], [8.838, 3.899, 14.131], [1.228, 3.154, 5.295], [0.006, 7.073, 12.096], [7.602, 1.926, 6.93], [0.953, 1.858, 6.256], [9.361, 8.37, 9.408], [5.069, 4.354, 5.739], [8.768, 5.84, 9.606], [4.66, 8.571, 9.831], [6.046, 3.01, 12.084], [2.431, 1.623, 6.865], [10.278, 2.245, 7.31], [9.868, 1.466, 10.525], [4.305, 9.775, 13.709], [3.51, 1.493, 8.058], [5.62, 2.829, 5.418], [5.017, 1.381, 7.524], [8.572, 5.341, 13.503], [6.308, 4.473, 11.459], [8.871, 6.285, 5.76], [3.417, 5.555, 11.125], [0.838, 1.007, 9.943], [7.275, 6.494, 6.101], [7.24, 5.328, 12.538], [8.714, 9.039, 10.768], [2.263, 4.556, 7.356], [8.531, 4.134, 7.685], [5.561, 0.537, 10.178], [10.399, 9.663, 6.622], [6.222, 5.468, 5.346], [3.064, 0.186, 8.867], [9.173, 0.074, 10.999], [7.186, 9.444, 6.682], [5.275, 9.45, 17.869], [4.024, 10.092, 22.896], [4.17, 6.735, 19.186], [9.195, 2.714, 18.784], [9.26, 2.445, 20.894], [7.52, 7.652, 22.85], [7.526, 10.095, 22.898], [5.771, 3.693, 22.478], [5.62, 2.618, 18.85], [7.522, 1.034, 21.373], [1.724, 7.793, 16.699], [9.091, 3.81, 16.936], [4.021, 2.399, 22.845], [2.675, 4.369, 15.91], [4.026, 6.279, 21.372], [9.273, 10.415, 21.084], [0.199, 3.953, 19.172], [4.02, 4.842, 22.904], [0.953, 10.427, 16.361], [2.266, 2.439, 20.893], [0.526, 4.839, 22.908], [9.268, 7.693, 20.893], [5.775, 10.416, 21.081], [7.5, 1.302, 19.211], [1.348, 4.46, 14.526], [5.129, 0.675, 13.83], [2.286, 7.024, 18.523], [7.27, 3.845, 18.709], [2.818, 9.895, 14.377], [5.775, 8.944, 22.47], [5.769, 2.442, 20.89], [5.852, 2.425, 15.179], [7.521, 4.844, 22.908], [9.329, 2.491, 15.426], [5.862, 1.772, 17.02], [0.516, 2.397, 22.849], [9.27, 3.694, 22.483], [5.94, 7.702, 18.708], [5.774, 5.163, 21.088], [4.162, 0.961, 19.202], [7.523, 6.282, 21.378], [3.989, 3.63, 18.815], [3.843, 2.844, 15.198], [2.277, 8.941, 22.471], [0.527, 6.276, 21.376], [9.27, 7.761, 18.775], [0.555, 1.385, 19.146], [2.282, 7.688, 20.886], [7.515, 2.401, 22.851], [4.03, 7.65, 22.844], [9.274, 5.167, 21.096], [7.615, 5.212, 17.281], [4.023, 1.03, 21.37], [2.307, 1.241, 15.239], [9.382, 1.234, 17.251], [7.56, 6.409, 19.182], [10.387, 9.339, 18.053], [0.531, 7.647, 22.842], [7.651, 1.468, 15.168], [2.274, 5.161, 21.086], [9.274, 8.946, 22.476], [6.21, 6.747, 16.903], [9.046, 6.697, 17.05], [0.524, 10.088, 22.901], [1.178, 3.279, 12.863], [1.955, 3.196, 18.809], [7.633, 8.929, 18.682], [2.271, 10.413, 21.082], [0.522, 1.029, 21.375], [2.272, 3.693, 22.478], [0.474, 1.896, 14.488], [5.776, 7.692, 20.886], [0.487, 6.739, 19.294], [3.734, 5.921, 15.165], [5.773, 6.388, 14.753], [8.821, 9.045, 15.874], [4.828, 8.336, 14.218], [2.61, 1.939, 12.996], [3.531, 0.494, 16.66], [7.387, 0.084, 17.268], [4.523, 1.542, 11.739], [8.734, 7.51, 15.739], [2.677, 9.272, 18.421], [6.421, 4.3, 15.702], [10.086, 9.61, 16.44], [0.159, 0.497, 17.937], [2.473, 7.665, 14.658], [1.544, 9.254, 17.302], [1.04, 7.586, 13.172], [2.216, 5.172, 17.721]]}, "structure_after_r2SCAN": {"cell_angstrom": [10.5, 10.5, 28.0], "elements": "O O O O O O Si O O O O Si O Si O O O O O O Si Si O O O Si O O Si Si O O Si O O O Si Si O O O Si O Si O Si O O O O O Si Si Si O O Si Si O Si O Si O Si O O O Si O O O Si O O O Hf O O O Hf Hf Hf O O O Hf Hf O O O O O O O O O O O Hf O O Hf O Hf O Hf O O Hf Hf O O Hf O O Hf Hf Hf O O O O O Hf Hf Hf O O O O O O Hf O O O Hf Hf O O Hf Hf O O O O Y O O O O Y Y Be O O Be Be Y Be O O", "tags": "100011010110110101000100011010111101001101001011100110001101101100100010121122221211212212122221111112212112212121122112222121111212211211122212111111111111111111", "positions_angstrom": [[9.178, 7.986, 11.924], [0.661, 9.747, 8.068], [6.392, 0.08, 5.803], [7.056, 6.276, 7.693], [10.135, 2.478, 11.577], [6.682, 4.436, 9.762], [3.548, 4.322, 8.315], [1.922, 2.351, 16.551], [1.014, 5.761, 5.445], [2.007, 8.974, 10.278], [8.266, 6.219, 14.407], [2.032, 4.522, 5.744], [3.225, 7.034, 11.533], [5.933, 9.452, 9.666], [0.21, 8.219, 5.95], [8.824, 1.982, 9.331], [8.786, 9.761, 6.793], [3.569, 5.407, 9.482], [6.623, 9.384, 8.217], [3.448, 2.837, 8.962], [7.683, 5.137, 8.624], [3.463, 8.458, 10.785], [4.848, 4.446, 7.345], [6.923, 8.059, 5.868], [3.56, 4.6, 5.092], [9.958, 6.845, 9.29], [4.958, 5.221, 11.686], [0.083, 6.417, 7.856], [1.576, 10.184, 9.298], [8.781, 2.547, 7.817], [7.035, 8.831, 10.706], [2.386, 4.424, 11.654], [4.005, 9.987, 17.702], [4.04, 9.532, 11.881], [0.452, 0.403, 5.69], [9.965, 5.488, 12.429], [10.4, 6.648, 6.246], [6.131, 1.59, 6.37], [0.532, 6.736, 10.492], [9.008, 3.633, 13.852], [1.228, 3.154, 5.295], [-0.03, 6.988, 12.017], [7.602, 1.926, 6.93], [0.953, 1.858, 6.256], [9.304, 8.342, 9.362], [5.069, 4.354, 5.739], [8.757, 5.821, 9.617], [4.636, 8.419, 9.679], [6.007, 2.886, 11.984], [2.431, 1.623, 6.865], [10.278, 2.245, 7.31], [9.805, 1.364, 10.49], [4.415, 9.546, 13.498], [3.51, 1.493, 8.058], [5.62, 2.829, 5.418], [5.017, 1.381, 7.524], [8.683, 5.084, 13.301], [6.304, 4.337, 11.368], [8.871, 6.285, 5.76], [3.452, 5.466, 11.103], [0.803, 0.911, 9.976], [7.275, 6.494, 6.101], [7.308, 5.123, 12.401], [8.641, 8.951, 10.742], [2.263, 4.556, 7.356], [8.531, 4.134, 7.685], [5.544, 0.433, 10.08], [10.399, 9.663, 6.622], [6.222, 5.468, 5.346], [3.064, 0.186, 8.867], [9.089, -0.013, 10.98], [7.186, 9.444, 6.682], [5.371, 9.103, 17.506], [4.127, 9.713, 22.534], [4.277, 6.396, 18.828], [9.29, 2.37, 18.439], [9.363, 2.066, 20.533], [7.623, 7.273, 22.489], [7.629, 9.716, 22.537], [5.874, 3.314, 22.117], [5.744, 2.278, 18.495], [7.626, 0.656, 21.012], [1.85, 7.484, 16.383], [9.193, 3.478, 16.615], [4.125, 2.02, 22.484], [2.827, 4.107, 15.67], [4.129, 5.9, 21.011], [9.376, 10.036, 20.723], [0.292, 3.602, 18.84], [4.124, 4.464, 22.542], [1.061, 10.132, 16.067], [2.369, 2.06, 20.532], [0.63, 4.46, 22.547], [9.371, 7.314, 20.531], [5.878, 10.037, 20.72], [7.609, 0.946, 18.859], [1.441, 4.258, 14.352], [5.194, 0.466, 13.602], [2.388, 6.725, 18.216], [7.378, 3.504, 18.363], [2.914, 9.62, 14.119], [5.879, 8.565, 22.109], [5.872, 2.064, 20.529], [5.954, 2.143, 14.861], [7.624, 4.465, 22.546], [9.382, 2.152, 15.122], [5.994, 1.434, 16.677], [0.62, 2.018, 22.487], [9.373, 3.315, 22.121], [6.044, 7.359, 18.354], [5.878, 4.784, 20.727], [4.287, 0.609, 18.863], [7.626, 5.904, 21.017], [4.11, 3.277, 18.397], [3.951, 2.578, 14.917], [2.38, 8.562, 22.11], [0.63, 5.898, 21.014], [9.381, 7.429, 18.442], [0.674, 1.034, 18.789], [2.385, 7.309, 20.525], [7.619, 2.022, 22.49], [4.133, 7.271, 22.482], [9.378, 4.788, 20.735], [7.733, 4.893, 16.939], [4.126, 0.651, 21.009], [2.4, 0.984, 14.958], [9.477, 0.894, 16.898], [7.663, 6.061, 18.83], [10.508, 9.008, 17.718], [0.635, 7.268, 22.481], [7.728, 1.154, 14.782], [2.378, 4.782, 20.724], [9.377, 8.567, 22.115], [6.336, 6.439, 16.557], [9.19, 6.36, 16.743], [0.628, 9.709, 22.54], [1.179, 3.116, 12.715], [2.057, 2.863, 18.496], [7.734, 8.583, 18.337], [2.374, 10.034, 20.721], [0.625, 0.65, 21.014], [2.376, 3.314, 22.117], [0.559, 1.647, 14.224], [5.879, 7.313, 20.525], [0.585, 6.399, 18.951], [3.864, 5.647, 14.864], [5.891, 6.11, 14.398], [8.921, 8.737, 15.572], [4.986, 8.12, 13.964], [2.61, 1.758, 12.757], [3.653, 0.207, 16.337], [7.479, -0.275, 16.919], [4.486, 1.419, 11.598], [8.864, 7.208, 15.475], [2.785, 8.964, 18.091], [6.541, 4.018, 15.364], [10.197, 9.296, 16.11], [0.282, 0.171, 17.569], [2.596, 7.386, 14.369], [1.637, 8.935, 16.99], [0.949, 7.518, 13.121], [2.315, 4.86, 17.461]]}, "run_times": ["melt and quench of 2 cells with the learned potential PET-MAD, 64 runs (162 atoms): 2,547 to 5,842 s each on 4 vCPUs (AMD EPYC, Intel Xeon).", "r²SCAN relaxation, 128 runs (162 atoms): 96 to 943 s each on 16 vCPUs (AMD EPYC, Intel Xeon).", "HSE06 single point, 4 runs (162 atoms): 410 to 901 s each on 16 vCPUs (AMD EPYC, Intel Xeon)."]}